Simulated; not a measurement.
{"formula": "Na2CuP4O12", "space_group": "C2/c", "property": "magnetic ordering temperature, exchange couplings and magnons", "method": {"name": "r²SCAN+U (U = 3 eV on Cu) fit to collinear orders' energies, with a classical Monte Carlo", "program": "The DFT code and UppASD 6.0.2", "known_error": "Our tests had too few crystals with such spins to give its error."}, "notes": ["These values belong to the calculated collinear order, which may well not be the real one, and another order would have others.", "The couplings are from the energies of collinear orders, with the relaxed crystal held. 14 runs were made, in cells of up to 76 atoms. The k-meshes have 12 to 27 points.", "Without a U, this fit gave KCuF₃ five times its measured temperature, so with spins on Cu its temperatures may be far too high.", "The Curie–Weiss temperature is much rougher than an ordering temperature, and can have the wrong sign where couplings compete.", "A coupling's neighbours are the number of such pairs that an atom of its first site has, on average.", "With the same couplings, quantum spins S would have mean-field and Curie–Weiss temperatures (S + 1)/S times as large as these classical ones.", "With a U the couplings and magnons may still be too strong. Classical spins order too low, which can hide that in the temperature.", "The remaining notes are on the crystal's structure and ground state.", "In our tests on ten oxides and oxychlorides of divalent Cu, the gap in r²SCAN with a U missed measured ones by 0.4 eV on average, and was from 1.0 too narrow to 0.4 too wide.", "r²SCAN+U can choose the wrong magnetic order, or give one to a crystal that really has none."], "caution": "The crystal's structure or ground state is in some doubt; see the notes after the results.", "values": {"curie_temperature_K": 0.061, "mean_field_temperature_K": 0.14, "curie_weiss_temperature_K": 0.14, "model_keeps_the_order": true, "magnon_bandwidth_meV": 0.13, "spin_wave_stiffness_meV_Å2": 0.16, "exchange_stiffness_pJ_per_m": 0.0, "mean_spins_with_what_they_induce_μB": {"Cu": 1.0}, "chief_couplings": [{"pair": "Cu–Cu", "distance_Å": 5.35, "neighbours": 2, "J_meV": 0.01}, {"pair": "Cu–Cu", "distance_Å": 6.52, "neighbours": 2, "J_meV": 0.0}, {"pair": "Cu–Cu", "distance_Å": 7.06, "neighbours": 2, "J_meV": 0.0}, {"pair": "Cu–Cu", "distance_Å": 7.75, "neighbours": 2, "J_meV": 0.0}, {"pair": "Cu–Cu", "distance_Å": 8.18, "neighbours": 4, "J_meV": 0.0}]}, "structure": {"cell": {"a": 9.419, "b": 13.387, "c": 7.746, "beta": 95.76}, "sites": [["Na", "8f", 0.1746, 0.1417, 0.1964], ["Cu", "4e", 0, 0.6377, 0.25], ["P", "8f", 0.1042, 0.1557, 0.6237], ["P", "8f", 0.1375, 0.4265, 0.1751], ["O", "4e", 0, 0.3795, 0.25], ["O", "4e", 0, 0.8955, 0.25], ["O", "8f", 0.0495, 0.138, 0.441], ["O", "8f", 0.1221, 0.4622, 0.6585], ["O", "8f", 0.1354, 0.261, 0.6846], ["O", "8f", 0.171, 0.3676, 0.0229], ["O", "8f", 0.244, 0.0898, 0.6633]], "relaxed_in": "r²SCAN+U (U = 3 eV on Cu)", "starting_structure": "a measured one from the Crystallography Open Database"}, "ground_state": {"method": "r²SCAN+U", "program": "dft", "energy_above_hull_meV_per_atom": 0, "magnetic_order": "ferromagnetic", "kind_of_order_is_decided_in_this_method": false}, "notes_on_the_results": {"notes": ["They are fitted to E = −Σ J e·e over pairs of unit vectors, so a positive J favours parallel spins. There are 5 couplings, out to 8.2 Å, which take in those of longer bonds. The fit misses the energies by 0.00 meV per spin, where those energies span 0.03 meV per spin.", "All of one atom's couplings add up to: Cu +0.04 meV.", "In the model this order is stable against every small turn, so no spiral, canting or other order lies lower.", "The magnons are from linear spin-wave theory without anisotropy. Their stiffness is the geometric mean of three principal values that run from 0.03 to 0.65 meV Å².", "The remaining notes are on the crystal's structure and ground state.", "The magnetic order is undecided, since the lowest states are too close to rank with confidence.", "The gap depends on the order: in r²SCAN+U and on the same k-points, another state, with opposed spins and no net moment, has a gap that is 0.06 eV wider."]}, "run_times": {"this_property": ["r²SCAN+U single point, 14 runs (spin-polarised): from 13 s (38 atoms, 3×3×3 k-mesh) to 36 s (76 atoms, 12 k-points) on 16 vCPUs (AMD EPYC), summing to 5.9 min.", "UppASD, classical Heisenberg Monte Carlo temperature scan with the model's ground state and spin waves (2 spins and 12 couplings per cell, supercells of some thousands of spins): 17 s on 16 vCPUs (AMD EPYC).", "Together these used 99 vCPU-minutes."]}}